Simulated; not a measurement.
{"formula": "Ag2FeSbO6", "space_group": "P2_1/c", "property": "band gap", "method": {"name": "HSE06, without phonons or spin–orbit coupling, but for the values that name the coupling", "program": "dft", "known_error": "In our tests on 44 magnetic insulators of 3d metals, HSE06 missed the measured gap, mostly an edge of absorption, by 0.7 eV on average, and was usually too wide."}, "notes": ["Whether the gap is direct is judged in the zone of the magnetic cell, which is twice as large as the crystal's primitive cell and folds its bands.", "HSE06 can hold up moments and open a false gap in a compound that is really a metal, as many with one d electron or a mixed valence are.", "That is with the moments along c, and is only an estimate, since a magnet's band edges may be other states in the two methods.", "The remaining notes are on the crystal's structure and ground state.", "r²SCAN+U can choose the wrong magnetic order, or give one to a crystal that really has none."], "values": {"band_gap_eV": 1.59, "gap_type": "indirect", "least_direct_gap_eV": 1.67, "band_gap_with_spin_orbit_eV": 1.58, "sizes_of_the_largest_moments_within_atomic_spheres_μB": {"Fe": 4.05, "Ag": 0.47, "O": 0.32}}, "structure": {"cell": {"a": 5.356, "b": 5.482, "c": 9.44, "beta": 123.49}, "sites": [["Ag", "4e", 0.231, 0.0642, 0.7209], ["Fe", "2a", 0, 0, 0], ["Sb", "2d", 0.5, 0, 0.5], ["O", "4e", 0.1407, 0.047, 0.2561], ["O", "4e", 0.2714, 0.7136, 0.0595], ["O", "4e", 0.3576, 0.219, 0.067]], "relaxed_in": "r²SCAN+U (U = 2.5 eV on Fe)", "starting_structure": "a calculated one from the Open Quantum Materials Database"}, "ground_state": {"method": "r²SCAN+U", "program": "dft", "energy_above_hull_meV_per_atom": 135, "band_gap_eV": 0.45, "band_gap_with_spin_orbit_eV": 0.44, "magnetic_order": "antiferromagnetic"}, "notes_on_the_results": {"notes": ["The gap with spin–orbit coupling is HSE06's, less the 0.01 eV that the coupling takes from the gap in r²SCAN+U on this structure."]}, "run_times": {"this_property": ["HSE06 single point with band energies (40 atoms, 16 k-points, bands at 4 k-points, spin-polarised): 76 s on 32 vCPUs (AMD EPYC)."]}}